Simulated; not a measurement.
{"material": "amorphous SiO₂/largely crystalline HfO₂ with an oxide layer of 50% La and 50% Y", "family": "dipole layers between amorphous silica and largely crystalline hafnia", "design": {"dopant": "Y", "codopant": "La", "share": 50}, "added_cations_1e14_per_cm2": {"La": 3.63, "Y": 3.63}, "method": "Learned potentials made this structure. NEP89 quenched the two films, and PET-MAD relaxed them, and then, with every mass set to 25 u, melted the middle of the stack at 5000 K, held it at 3200 K for 4.5 ps, cooled it to 1400 K in 9 ps and then to 100 K, and relaxed it. r²SCAN at 500 eV (PAW, Γ point, dipole correction) then relaxed it for up to 12 steps, towards 0.12 eV/Å. Atoms tagged 0 stayed where the potentials put them, and those tagged 2 moved as one body. The undoped stacks' and crystalline oxides' values were calculated beforehand in the DFT code, with the same PAW files. A threshold shift is the vacuum step of a blank, which is the same stack with a layer of HfO₂, less this stack's.", "check_against_measurements": "This method missed its check: for six elements, differences between mean shifts were 0.32 V off, where 0.25 was allowed and predicting no change gives 0.44. That supports a large change's direction, and not its size. The other quantities are unchecked. Measured with Y alone, in other stacks: −0.14 V for 0.1 nm of its oxide, and −0.22 V for 0.7 nm (Zheng et al., IEEE Transactions on Electron Devices, 2022).", "limits": "There is no silicon channel, gate metal or fixed charge, and the layer was put at the interface by hand. The potentials have no explicit long-range electrostatics. PET-MAD's energies favour large dipoles more than r²SCAN's do, so it probably exaggerates differences between layers. The slab's free faces can set its gap. The melt's height is fixed by an assumed volume for each oxide, which the added thickness mostly repeats.", "note": "This is one small glass. Its step scatters from glass to glass by 0.6 to 1.2 V, depending on the layer, so only the mean of many is a prediction. A state's shares are as the DFT code divides it among the atoms, and another division would give other shares.", "zero_of_the_shifts": "The blank only adds HfO₂ to HfO₂, which should shift nothing, yet its vacuum step lies 0.26 ± 0.05 V from that of the stack with no layer, for an unknown cause. So the zero of these shifts is unsure by about that much, and those from the blank were mostly more negative than the measured ones.", "threshold_shift_of_all_cells_V": {"mean": -0.47, "standard_error": 0.073, "cells": 127, "mean_from_the_stack_with_no_layer": -0.209}, "r2SCAN": {"vacuum_step_hafnia_less_silica_eV": -0.211, "slab_gap_eV": 4.283, "highest_filled_state_shares": {"O": 0.95, "Si": 0.0, "Hf": 0.05, "La": 0.0, "Y": 0.0}, "lowest_empty_state_shares": {"O": 0.51, "Si": 0.13, "Hf": 0.02, "La": 0.31, "Y": 0.03}, "threshold_shift_V": -1.185, "largest_force_left_eV_per_angstrom": 0.209, "dopants": {"La": {"effective_coordination_number": 4.12, "oxygen_bond_angstrom": 2.366, "share_of_its_oxygens_on_Si": 0.36, "share_of_its_oxygens_on_Hf": 0.5}, "Y": {"effective_coordination_number": 5.31, "oxygen_bond_angstrom": 2.254, "share_of_its_oxygens_on_Si": 0.56, "share_of_its_oxygens_on_Hf": 0.39}}, "Si_O_Si_bridges": 41, "oxygens_on_one_Si": 14, "O_O_bonds": 0}, "structure_from_the_learned_potentials": {"cell_angstrom": [10.5, 10.5, 29.0], "elements": "O O Si O Si O O O O O Si Si O O O O O O O Si O O Si O O O O O Si O O O O Si O Si O Si O O Si O O O Si O O O Si O Si Si Si Si Si O O O O O O O O O Si Si Si Si O Si O Si O O O Hf O O O O O O O Hf Hf O O O O O Hf Hf O O O O O O Hf Hf O O Hf O Hf O O Hf Hf O Hf Hf O O Hf O Hf O O Hf O O O O O O Hf O Hf O O Hf O O O Hf O Hf Hf O O Hf Hf O O La O O O O Y Y La O O Y O La O O Y La O O", "tags": "11101100100001111100010011001010101110101001101101000000001100000111111121221212111222211121221111211111122112211222122221212222112211121122211211111111111111111111", "positions_angstrom": [[1.153, 3.525, 11.738], [10.4, 3.936, 9.458], [2.279, 0.426, 9.476], [2.556, 7.418, 8.729], [0.436, 2.752, 10.466], [8.256, 2.695, 13.124], [2.048, 0.667, 7.902], [3.734, 3.728, 5.969], [1.42, 9.582, 9.912], [0.396, 8.59, 7.685], [4.088, 7.032, 8.379], [5.14, 9.681, 6.85], [4.251, 5.845, 7.292], [9.277, 0.27, 12.932], [2.368, 8.373, 17.273], [8.923, 4.694, 14.631], [0.154, 7.379, 10.054], [9.968, 7.627, 12.848], [7.866, 5.01, 7.58], [4.957, 4.532, 6.653], [5.914, 10.472, 8.052], [8.323, 10.454, 9.133], [1.022, 4.642, 8.542], [4.654, 8.32, 7.589], [7.338, 1.322, 11.032], [6.297, 9.129, 10.254], [7.579, 8.41, 7.88], [7.849, 2.363, 8.319], [8.545, 3.149, 14.694], [9.134, 9.117, 5.808], [6.669, 0.579, 13.332], [1.551, 3.405, 7.631], [7.19, 4.414, 9.928], [1.189, 8.236, 9.033], [6.83, 6.897, 11.31], [10.256, 6.731, 11.548], [4.597, 8.492, 12.01], [7.139, 3.821, 8.399], [3.563, 4.771, 11.986], [9.204, 5.132, 5.437], [2.098, 4.848, 11.319], [6.347, 9.361, 5.774], [3.873, 10.435, 6.177], [2.169, 4.978, 9.674], [5.551, 7.804, 10.928], [7.524, 7.031, 5.693], [6.32, 4.69, 12.337], [1.621, 1.743, 10.118], [2.306, 0.413, 6.319], [3.705, 0.129, 10.06], [7.704, 5.474, 6.031], [7.001, 9.549, 8.875], [0.225, 5.644, 5.824], [2.143, 3.384, 6.089], [7.676, 8.526, 6.255], [5.615, 3.677, 7.87], [6.231, 4.824, 5.625], [2.024, 1.841, 5.585], [4.844, 6.869, 9.781], [9.612, 1.86, 10.482], [0.423, 7.21, 5.368], [0.58, 5.734, 7.418], [1.295, 9.807, 5.653], [1.266, 4.502, 5.26], [0.193, 8.676, 6.093], [4.908, 3.804, 12.274], [7.376, 5.362, 11.242], [8.274, 1.464, 9.676], [8.997, 5.618, 11.449], [8.013, 1.182, 12.602], [4.19, 9.974, 16.175], [2.586, 9.78, 16.452], [9.174, 6.917, 21.906], [2.567, 7.714, 14.31], [7.424, 9.67, 23.679], [5.676, 8.381, 23.299], [3.8, 3.102, 19.722], [2.178, 4.397, 21.716], [3.664, 0.494, 19.893], [3.928, 1.987, 23.738], [6.882, 0.237, 16.655], [9.177, 2.609, 18.102], [7.131, 6.38, 16.183], [9.18, 3.138, 23.304], [0.425, 0.553, 22.205], [5.682, 4.389, 21.719], [0.43, 1.987, 23.733], [8.015, 8.644, 15.166], [0.465, 0.352, 20.031], [5.689, 2.24, 18.263], [9.174, 8.382, 23.298], [9.331, 9.505, 19.557], [3.921, 9.671, 23.674], [7.425, 7.229, 23.726], [1.978, 2.895, 17.983], [2.139, 0.296, 17.774], [3.944, 5.512, 20.057], [0.592, 8.337, 19.506], [7.426, 5.798, 22.199], [7.533, 1.358, 18.235], [7.679, 0.184, 19.837], [5.97, 7.831, 18.278], [4.166, 6.818, 18.488], [0.425, 3.042, 19.93], [2.324, 9.502, 19.61], [3.923, 7.231, 23.725], [3.926, 4.426, 23.671], [2.123, 4.318, 19.575], [0.403, 1.654, 18.449], [0.421, 9.672, 23.67], [3.924, 5.8, 22.199], [7.402, 6.406, 18.18], [7.406, 5.477, 20.039], [7.43, 1.985, 23.74], [3.926, 0.553, 22.211], [0.427, 4.428, 23.667], [2.33, 6.586, 15.831], [5.68, 9.64, 21.721], [2.176, 6.919, 21.901], [5.68, 3.135, 23.306], [2.178, 1.667, 21.917], [9.541, 0.111, 17.855], [5.675, 6.913, 21.909], [3.644, 8.158, 19.768], [2.173, 9.643, 21.716], [9.178, 4.392, 21.716], [2.179, 3.139, 23.302], [5.679, 1.664, 21.924], [3.727, 1.744, 18.241], [7.459, 2.917, 19.865], [9.176, 1.668, 21.92], [7.427, 0.55, 22.212], [0.406, 5.57, 20.026], [8.821, 7.859, 18.5], [5.638, 5.115, 18.096], [2.175, 8.383, 23.295], [1.58, 10.236, 15.26], [5.7, 3.896, 19.705], [0.425, 5.802, 22.194], [7.43, 4.426, 23.674], [9.17, 9.642, 21.719], [9.137, 4.053, 19.656], [0.202, 6.759, 18.3], [0.426, 7.232, 23.721], [3.921, 2.3, 16.205], [9.482, 10.351, 15.196], [0.282, 6.878, 16.242], [4.681, 3.293, 13.822], [9.736, 2.184, 15.276], [7.09, 2.909, 15.496], [9.083, 6.771, 14.766], [5.49, 1.233, 15.061], [2.379, 2.674, 14.577], [4.903, 2.627, 11.237], [2.73, 4.749, 15.227], [5.129, 0.539, 11.583], [1.234, 6.063, 11.919], [5.412, 4.692, 15.671], [9.215, 5.334, 18.071], [4.32, 6.772, 16.382], [6.111, 8.584, 16.219], [2.428, 9.28, 12.884], [2.172, 5.844, 18.088], [3.714, 0.64, 13.398]]}, "structure_after_r2SCAN": {"cell_angstrom": [10.5, 10.5, 29.0], "elements": "O O Si O Si O O O O O Si Si O O O O O O O Si O O Si O O O O O Si O O O O Si O Si O Si O O Si O O O Si O O O Si O Si Si Si Si Si O O O O O O O O O Si Si Si Si O Si O Si O O O Hf O O O O O O O Hf Hf O O O O O Hf Hf O O O O O O Hf Hf O O Hf O Hf O O Hf Hf O Hf Hf O O Hf O Hf O O Hf O O O O O O Hf O Hf O O Hf O O O Hf O Hf Hf O O Hf Hf O O La O O O O Y Y La O O Y O La O O Y La O O", "tags": "11101100100001111100010011001010101110101001101101000000001100000111111121221212111222211121221111211111122112211222122221212222112211121122211211111111111111111111", "positions_angstrom": [[1.179, 3.504, 11.726], [10.411, 3.925, 9.462], [2.269, 0.398, 9.456], [2.556, 7.418, 8.729], [0.48, 2.728, 10.442], [8.293, 2.519, 13.186], [2.048, 0.667, 7.902], [3.734, 3.728, 5.969], [1.362, 9.591, 9.91], [0.396, 8.59, 7.685], [4.088, 7.032, 8.379], [5.14, 9.681, 6.85], [4.251, 5.845, 7.292], [9.154, 0.122, 12.673], [2.126, 8.259, 16.775], [9.104, 4.378, 14.736], [0.156, 7.356, 10.017], [9.937, 7.679, 12.765], [7.866, 5.01, 7.58], [4.957, 4.532, 6.653], [5.914, 10.472, 8.052], [8.326, 10.445, 9.131], [1.022, 4.642, 8.542], [4.654, 8.32, 7.589], [7.332, 1.453, 10.94], [6.271, 9.158, 10.239], [7.579, 8.41, 7.88], [7.849, 2.363, 8.319], [8.636, 2.859, 14.782], [9.134, 9.117, 5.808], [6.534, 0.485, 13.08], [1.551, 3.405, 7.631], [7.266, 4.43, 9.898], [1.189, 8.236, 9.033], [6.934, 6.936, 11.21], [10.264, 6.747, 11.521], [4.636, 8.361, 12.029], [7.139, 3.821, 8.399], [3.603, 4.827, 11.905], [9.204, 5.132, 5.437], [2.112, 4.849, 11.31], [6.347, 9.361, 5.774], [3.873, 10.435, 6.177], [2.172, 4.973, 9.662], [5.595, 7.799, 10.905], [7.524, 7.031, 5.693], [6.33, 4.736, 12.24], [1.706, 1.735, 10.145], [2.306, 0.413, 6.319], [3.697, -0.037, 9.934], [7.704, 5.474, 6.031], [7.001, 9.549, 8.875], [0.225, 5.644, 5.824], [2.143, 3.384, 6.089], [7.676, 8.526, 6.255], [5.615, 3.677, 7.87], [6.231, 4.824, 5.625], [2.024, 1.841, 5.585], [4.886, 6.86, 9.754], [9.694, 1.79, 10.406], [0.423, 7.21, 5.368], [0.58, 5.734, 7.418], [1.295, 9.807, 5.653], [1.266, 4.502, 5.26], [0.193, 8.676, 6.093], [4.936, 3.825, 12.048], [7.411, 5.385, 11.185], [8.316, 1.466, 9.637], [9.015, 5.592, 11.54], [7.924, 1.104, 12.498], [3.922, 9.794, 15.552], [2.36, 9.647, 15.944], [8.815, 6.928, 21.365], [2.353, 7.619, 13.925], [7.065, 9.681, 23.139], [5.318, 8.392, 22.759], [3.449, 3.095, 19.229], [1.819, 4.408, 21.175], [3.315, 0.473, 19.409], [3.569, 1.998, 23.198], [6.444, -0.018, 16.267], [8.845, 2.603, 17.611], [6.797, 6.143, 15.679], [8.821, 3.15, 22.763], [0.067, 0.564, 21.664], [5.323, 4.4, 21.178], [0.071, 1.998, 23.192], [7.74, 8.378, 14.694], [0.1, 0.369, 19.443], [5.338, 2.229, 17.735], [8.816, 8.393, 22.757], [8.957, 9.53, 19.016], [3.562, 9.682, 23.133], [7.066, 7.241, 23.186], [1.67, 2.848, 17.404], [1.906, 0.2, 17.209], [3.541, 5.524, 19.532], [0.242, 8.343, 18.946], [7.067, 5.809, 21.659], [7.18, 1.356, 17.58], [7.35, 0.211, 19.267], [5.601, 7.765, 17.702], [3.788, 6.819, 17.988], [0.112, 3.026, 19.335], [1.957, 9.484, 19.101], [3.564, 7.243, 23.185], [3.567, 4.438, 23.131], [1.765, 4.288, 19.038], [0.036, 1.646, 17.786], [0.062, 9.684, 23.13], [3.565, 5.812, 21.659], [7.051, 6.356, 17.694], [7.056, 5.459, 19.526], [7.071, 1.996, 23.2], [3.568, 0.564, 21.671], [0.069, 4.439, 23.126], [1.964, 6.433, 15.352], [5.321, 9.651, 21.18], [1.818, 6.931, 21.361], [5.321, 3.147, 22.766], [1.82, 1.679, 21.377], [9.194, 0.052, 17.268], [5.317, 6.925, 21.369], [3.305, 8.172, 19.264], [1.814, 9.654, 21.175], [8.819, 4.404, 21.176], [1.82, 3.15, 22.761], [5.32, 1.675, 21.384], [3.391, 1.712, 17.8], [7.122, 2.899, 19.326], [8.818, 1.679, 21.379], [7.068, 0.562, 21.672], [0.058, 5.564, 19.508], [8.443, 7.835, 18.007], [5.281, 5.095, 17.658], [1.816, 8.395, 22.754], [1.388, 10.123, 14.734], [5.376, 3.846, 19.22], [0.066, 5.814, 21.653], [7.072, 4.437, 23.134], [8.811, 9.654, 21.178], [8.812, 4.017, 19.136], [-0.173, 6.745, 17.811], [0.067, 7.243, 23.181], [3.623, 2.193, 15.759], [9.4, 9.842, 14.816], [-0.07, 6.946, 15.751], [4.816, 3.117, 13.495], [9.932, 1.892, 15.244], [7.208, 2.499, 15.554], [8.726, 6.442, 14.384], [5.206, 1.1, 14.72], [1.84, 2.466, 14.364], [4.913, 2.803, 10.849], [2.36, 4.6, 14.723], [5.067, 0.737, 11.353], [1.206, 6.035, 11.884], [4.991, 4.543, 15.379], [8.866, 5.317, 17.564], [3.956, 6.587, 15.883], [5.784, 8.419, 15.627], [2.414, 9.226, 12.552], [1.786, 5.788, 17.542], [3.586, 0.67, 13.005]]}, "run_times": ["melt and quench of 2 cells with the learned potential PET-MAD, 64 runs (164 atoms): 2,555 to 6,030 s each on 4 vCPUs (AMD EPYC, Intel Xeon).", "r²SCAN relaxation, 128 runs (164 atoms): 91 to 1,056 s each on 16 vCPUs (AMD EPYC, Intel Xeon).", "HSE06 single point, 4 runs (164 atoms): 394 to 1,043 s each on 16 vCPUs (AMD EPYC, Intel Xeon)."]}